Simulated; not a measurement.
{"formula": "GdAl2", "space_group": "Fd-3m", "property": "relaxed structure and ground state", "method": {"name": "BLYP", "program": "dft", "in_general": "The crystal is relaxed with density functional theory in a plane-wave PAW code, using BLYP, a GGA functional, with spin. DFT starts from a learned potential's guess (PET-MAD or PET-OMat) where that lies near the starting structure, and from the starting structure too where the guess goes far. A few collinear magnetic orders are tried wherever a moment survives, and the relaxation keeps the starting symmetry unless such an order lowers it. All this is at 0 K, for perfectly ordered crystals, without zero-point energy, spin–orbit coupling, a Hubbard U or long-range dispersion forces."}, "structure": {"origin_choice": 2, "cell": {"a": 8.016}, "sites": [["Gd", "8a", 0.125, 0.125, 0.125], ["Al", "16d", 0.5, 0.5, 0.5]], "relaxed_in": "BLYP", "starting_structure": "a calculated one from the Materials Project", "before_relaxation": {"space_group": "Fd-3m", "origin_choice": 2, "cell": {"a": 7.884}, "sites": [["Gd", "8a", 0.125, 0.125, 0.125], ["Al", "16d", 0.5, 0.5, 0.5]]}}, "values": {"volume_Å3_per_atom": 21.46, "density_g_per_cm3": 5.45, "formation_energy_eV_per_atom": -0.523, "band_gap_eV": 0.0, "magnetic_order": "ferromagnetic", "net_spin_moment_μB_per_formula_unit": 7.3, "largest_atomic_spin_moment_μB": 7.12}, "notes_on_the_results": {"notes": ["Relaxed GdAl₂: space group Fd-3m, 6 atoms in the primitive cell, 21.46 Å³ per atom, 5.45 g/cm³", "Neighbours: Gd has 12 Al at 3.32 Å and 4 Gd at 3.47 Å. Al has 6 Al at 2.83 Å and 6 Gd at 3.32 Å [icosahedron].", "Formation energy: −0.523 eV per atom, from hcp Gd (space group P6_3/mmc, antiferromagnetic in BLYP, unlike the real metal) and fcc Al (space group Fm-3m).", "Magnetism: ferromagnetic, with a net moment of 7.30 μB per formula unit (μ₀M = 1.322 T). The moments within atomic spheres, whose radii are about 0.4 of each atom's shortest bond and so grow with it, are Gd 7.12 μB.", "This is the lowest state found from six collinear starts. On the structure relaxed from parallel spins, rougher runs with fewer k-points give the states these energies in meV per Gd, by the share of Gd–Gd pairs that are opposed: parallel, 0; 1/4 at 3.47 Å and 7/12 at 6.65 Å, +10.8; 1/4 at 3.47 Å and 3/4 at 6.65 Å, +13.1; half at 3.47 Å and half at 6.65 Å, +22; all at 3.47 Å and all at 6.65 Å, +23. With the full k-points, and relaxed only where that promised a gain, the best other state lies 7.8 meV per Gd higher. The list leaves out further states, from +32 up.", "Band gap (BLYP): none, so it is a metal. The density of states at the Fermi level, averaged over about 0.1 eV, is 0.68 per eV per atom. Its spin polarisation is 40%, in favour of the minority spin."]}, "run_times": {"this_calculation": ["BLYP single point, 9 runs (spin-polarised): from 6 s (6 atoms, 432 k-points, light settings) to 15 s (12 atoms, 108 k-points, light settings) on 4 vCPUs (AMD EPYC), summing to 88 s.", "BLYP single point, 3 runs (spin-polarised): from 7 s (24 atoms, 108 k-points, light settings) to 37 s (24 atoms, 216 k-points) on 16 vCPUs (AMD EPYC), summing to 54 s.", "BLYP relaxation (6 atoms, 7×7×7 k-mesh, spin-polarised, 5 steps): 12 s on 4 vCPUs (AMD EPYC).", "BLYP relaxation (24 atoms, 216 k-points, spin-polarised, 4 steps): 26 s on 16 vCPUs (AMD EPYC).", "BLYP single point with band energies (6 atoms, 864 k-points, bands at 72 k-points, spin-polarised): 15 s on 4 vCPUs (AMD EPYC).", "Together these used 29 vCPU-minutes."]}}